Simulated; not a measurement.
{"formula": "Mg14MnAl", "space_group": "Amm2", "property": "electric field gradients and quadrupole couplings", "method": {"name": "r²SCAN", "program": "dft", "known_error": "In our tests on 74 crystals, none a known magnet or with a U, 83 quadrupole couplings lay typically 10% from the measured ones, but small ones can be far off, and in four salts with nearly degenerate d orbitals Fe's Mössbauer splittings were mostly 1.6 to 3 times too large."}, "notes": ["The gradients are for atoms at rest. Vzz is the tensor's principal value of largest size. A coupling is the size of eQVzz/h, for the isotope's tabulated quadrupole moment Q (Stone, IAEA, INDC(NDS)-0833, 2021). A site's number counts its element's sites in the structure's order.", "The gradients are those of the magnetic state, whose order, uneven filling of the orbitals or slight distortion can give a site a gradient or an asymmetry that the structure's symmetry forbids. Where it makes a site's atoms differ, the largest is given. An NQR line leaves out the hyperfine field of that order, which would split it.", "The remaining notes are on the crystal's structure and ground state.", "r²SCAN can give a metal moments that are too large, or that the real one lacks, and can choose the wrong order."], "caution": "Some of these results are doubtful; see the notes after them.", "values": {"sites": {"Mg1": {"Vzz_1e21_V_per_m2": -0.02}, "Mg2": {"Vzz_1e21_V_per_m2": null}, "Mg3": {"Vzz_1e21_V_per_m2": 0.07, "asymmetry": 0.67, "isotope": "25Mg", "quadrupole_coupling_size_MHz": 0.34, "highest_NQR_line_MHz": 0.095}, "Mg4": {"Vzz_1e21_V_per_m2": -0.22, "asymmetry": 0.25, "isotope": "25Mg", "quadrupole_coupling_size_MHz": 1.04, "highest_NQR_line_MHz": 0.308}, "Mg5": {"Vzz_1e21_V_per_m2": -0.12, "asymmetry": 0.92, "isotope": "25Mg", "quadrupole_coupling_size_MHz": 0.592, "highest_NQR_line_MHz": 0.159}, "Mg6": {"Vzz_1e21_V_per_m2": -0.45, "asymmetry": 0.59, "isotope": "25Mg", "quadrupole_coupling_size_MHz": 2.18, "highest_NQR_line_MHz": 0.618}, "Mg7": {"Vzz_1e21_V_per_m2": -0.24, "asymmetry": 0.27, "isotope": "25Mg", "quadrupole_coupling_size_MHz": 1.15, "highest_NQR_line_MHz": 0.341}, "Mn": {"Vzz_1e21_V_per_m2": -0.4, "asymmetry": 0.76, "isotope": "55Mn", "quadrupole_coupling_size_MHz": 3.19, "highest_NQR_line_MHz": 0.878}, "Al": {"Vzz_1e21_V_per_m2": -0.37, "asymmetry": 0.35, "Vzz_axis": "along b (towards a neighbouring Mn)", "isotope": "27Al", "quadrupole_coupling_size_MHz": 1.3, "highest_NQR_line_MHz": 0.381}}}, "structure": {"cell": {"a": 10.106, "b": 6.248, "c": 10.877}, "sites": [["Mg", "2a", 0, 0, 0.0001], ["Mg", "2a", 0, 0, 0.5], ["Mg", "4c", 0.2533, 0, 0.1656], ["Mg", "4c", 0.2535, 0, 0.6647], ["Mg", "4d", 0, 0.2503, 0.7517], ["Mg", "4e", 0.5, 0.2489, 0.7486], ["Mg", "8f", 0.2605, 0.2483, 0.4189], ["Mn", "2b", 0.5, 0, 0.5028], ["Al", "2b", 0.5, 0, 0.0016]], "relaxed_in": "r²SCAN", "starting_structure": "a calculated one from the Alexandria database"}, "ground_state": {"method": "r²SCAN", "program": "dft", "energy_above_hull_meV_per_atom": 65, "magnetic_order": "ferromagnetic"}, "notes_on_the_results": {"notes": ["In 10²¹ V/m², Vzz comes out as +0.17 (asymmetry 0.52) at Mg2. That isn't given as a value, since it changes much with the k-points.", "By Löwdin's projections, Al's p orbital along the axis of Vzz holds 1.18 electrons, and the two across it 1.20 each on average. These counts move charge from anions to cations, so they compare only between sites with like neighbours, and to about 0.03 electron. In our tests an imbalance of under 0.2 electron followed the gradient poorly.", "At Mg1, Mg3, Mg4, Mg5, Mg6, Mg7 and Mn, a coarser mesh of k-points may change the gradient by up to a quarter, or by 0.04 × 10²¹ V/m² where it is small.", "At Mg1 the asymmetry comes out as 0.07, and 25Mg's coupling and highest NQR line as 0.104 and 0.031 MHz. Only Vzz is given as a value, and it shows only that the gradient is near zero, since in a metal so small a one may be mostly the k-mesh's noise.", "Where the asymmetry is near 1, Vzz's sign and axis say little."]}, "run_times": {"this_property": ["r²SCAN single point with electric field gradients, 2 runs (16 atoms, spin-polarised): 72 s (288 k-points) and 2.6 min (600 k-points) on 16 vCPUs (Intel Xeon).", "r²SCAN single point (16 atoms, 768 k-points, spin-polarised): 3.7 min on 16 vCPUs (Intel Xeon).", "Together these used 2.0 vCPU-hours."]}}